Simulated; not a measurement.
{"formula": "Cu2ZnSiSe4", "space_group": "Pmn2_1", "property": "Raman spectrum", "method": {"name": "harmonic modes at Γ, from force constants, Born charges and Raman tensors by perturbation theory in r²SCAN, with Placzek's formula for a powder's areas at 532 nm and 300 K, off resonance", "program": "The DFT code, with our own scripts for the modes, their symmetries and their areas", "known_error": "In our tests on 40 insulators, half of 110 measured Raman lines were met within 1.4%, and nine in ten within 7%; the line of largest area was the one that is measured strongest in 8 of 10 crystals (whose spectra we took from memory), and no efficiency was set against a measured one."}, "notes": ["Strongest means of largest area. Widths aren't calculated, and a narrow line may stand taller.", "Only a few kinds of bond are examined in naming a mode's motion, so it may also stretch others.", "The remaining notes are on the crystal's structure and ground state.", "r²SCAN puts Cu's and Ag's filled d levels too high, so such a compound's gap is typically 0.6 to 1.1 eV too narrow, and can close."], "caution": "Some of these results are doubtful; see the notes after them.", "structure": {"cell": {"a": 7.738, "b": 6.772, "c": 6.452}, "sites": [["Cu", "4b", 0.2478, 0.1732, 0], ["Zn", "2a", 0, 0.3484, 0.4898], ["Si", "2a", 0, 0.6687, 0.9899], ["Se", "2a", 0, 0.3493, 0.8726], ["Se", "2a", 0, 0.6813, 0.3471], ["Se", "4b", 0.2399, 0.8369, 0.8703]], "relaxed_in": "r²SCAN", "starting_structure": "a calculated one from the Materials Project"}, "values": {"lines_allowed_by_symmetry": 45, "strongest_line_cm-1": 215, "strongest_line_percent_of_area": 29, "strongest_line_efficiency_1e-9_per_cm_per_sr": 2900, "total_efficiency_1e-9_per_cm_per_sr": 9800, "lines": [{"frequency_cm-1": 48, "symmetry": "A2", "area_percent_of_strongest": null, "kinetic_energy_and_motion": "Cu 54%, Se 46%"}, {"frequency_cm-1": 58, "symmetry": "A2", "area_percent_of_strongest": "<1", "kinetic_energy_and_motion": "Se 51%, Zn 40%"}, {"frequency_cm-1": 58, "symmetry": "A1", "area_percent_of_strongest": "<1", "kinetic_energy_and_motion": "Se 45%, Cu 35%, Zn 19%"}, {"frequency_cm-1": 63, "symmetry": "B1", "area_percent_of_strongest": "<1", "kinetic_energy_and_motion": "Se 38%, Zn 31%, Cu 30%"}, {"frequency_cm-1": 71, "symmetry": "B1", "area_percent_of_strongest": "<1", "kinetic_energy_and_motion": "Cu 67%, Se 32%"}, {"frequency_cm-1": 71, "symmetry": "A2", "area_percent_of_strongest": "<1", "kinetic_energy_and_motion": "Cu 65%, Se 35%"}, {"frequency_cm-1": 73, "symmetry": "B2", "area_percent_of_strongest": 3, "kinetic_energy_and_motion": "Se 38%, Zn 34%, Cu 27%"}, {"frequency_cm-1": 76, "symmetry": "A1", "area_percent_of_strongest": 5, "kinetic_energy_and_motion": "Se 42%, Cu 30%, Zn 27%"}, {"frequency_cm-1": 88, "symmetry": "A2", "area_percent_of_strongest": 5, "kinetic_energy_and_motion": "Cu 66%, Se 30%"}, {"frequency_cm-1": 89, "symmetry": "B2", "area_percent_of_strongest": "<1", "kinetic_energy_and_motion": "Se 52%, Cu 33%"}, {"frequency_cm-1": 98, "symmetry": "B2", "area_percent_of_strongest": 1, "kinetic_energy_and_motion": "Se 38%, Zn 33%, Cu 26%"}, {"frequency_cm-1": 101, "symmetry": "A1", "area_percent_of_strongest": 1, "kinetic_energy_and_motion": "Se 45%, Zn 26%, Cu 19%"}, {"frequency_cm-1": 102, "symmetry": "B1", "area_percent_of_strongest": 2, "kinetic_energy_and_motion": "Cu 62%, Se 33%"}, {"frequency_cm-1": 107, "symmetry": "A1", "area_percent_of_strongest": 6, "kinetic_energy_and_motion": "Cu 45%, Se 28%, Zn 20%"}, {"frequency_cm-1": 135, "symmetry": "B2", "area_percent_of_strongest": "<1", "kinetic_energy_and_motion": "Cu 74%, Se 18%; stretches Cu–Se"}, {"frequency_cm-1": 139, "symmetry": "A2", "area_percent_of_strongest": 2, "kinetic_energy_and_motion": "Se 67%, Zn 20%"}, {"frequency_cm-1": 143, "symmetry": "B2", "area_percent_of_strongest": "<1", "kinetic_energy_and_motion": "Se 43%, Cu 28%, Zn 22%"}, {"frequency_cm-1": 155, "symmetry": "A1", "area_percent_of_strongest": 3, "kinetic_energy_and_motion": "Cu 58%, Se 30%; stretches Cu–Se"}, {"frequency_cm-1": 156, "symmetry": "B1", "area_percent_of_strongest": "<1", "kinetic_energy_and_motion": "Cu 35%, Se 32%, Zn 30%; stretches Cu–Se"}, {"frequency_cm-1": 166, "symmetry": "A1", "area_percent_of_strongest": 5, "kinetic_energy_and_motion": "Cu 46%, Se 40%; stretches Cu–Se"}, {"frequency_cm-1": 169, "symmetry": "B2", "area_percent_of_strongest": 1, "kinetic_energy_and_motion": "Se 52%, Cu 32%; stretches Cu–Se"}, {"frequency_cm-1": 173, "symmetry": "B1", "area_percent_of_strongest": "<1", "kinetic_energy_and_motion": "Se 95%; stretches Cu–Se"}, {"frequency_cm-1": 177, "symmetry": "A1", "area_percent_of_strongest": 18, "kinetic_energy_and_motion": "Se 87%"}, {"frequency_cm-1": 179, "symmetry": "A2", "area_percent_of_strongest": "<1", "kinetic_energy_and_motion": "Se 61%, Zn 30%"}, {"frequency_cm-1": 181, "symmetry": "B2", "area_percent_of_strongest": "<1", "kinetic_energy_and_motion": "Se 72%, Cu 28%; stretches Cu–Se"}, {"frequency_cm-1": 184, "symmetry": "A2", "area_percent_of_strongest": 13, "kinetic_energy_and_motion": "Se 55%, Cu 38%; stretches Cu–Se"}, {"frequency_cm-1": 189, "symmetry": "B1", "area_percent_of_strongest": 7, "kinetic_energy_and_motion": "Se 65%, Zn 19%, Cu 16%; stretches Cu–Se"}, {"frequency_cm-1": 193, "symmetry": "B1", "area_percent_of_strongest": 12, "kinetic_energy_and_motion": "Se 63%, Cu 33%; stretches Cu–Se"}, {"frequency_cm-1": 197, "symmetry": "B2", "area_percent_of_strongest": 2, "kinetic_energy_and_motion": "Se 81%, Cu 19%; stretches Cu–Se"}, {"frequency_cm-1": 198, "symmetry": "A2", "area_percent_of_strongest": 18, "kinetic_energy_and_motion": "Se 68%, Cu 31%; stretches Cu–Se"}, {"frequency_cm-1": 199, "symmetry": "A1", "area_percent_of_strongest": 30, "kinetic_energy_and_motion": "Se 66%, Cu 26%; stretches Cu–Se"}, {"frequency_cm-1": 209, "symmetry": "A1", "area_percent_of_strongest": 47, "kinetic_energy_and_motion": "Se 75%, Zn 23%"}, {"frequency_cm-1": 210, "symmetry": "B2", "area_percent_of_strongest": 12, "kinetic_energy_and_motion": "Se 66%, Zn 27%"}, {"frequency_cm-1": 212, "symmetry": "A2", "area_percent_of_strongest": 2, "kinetic_energy_and_motion": "Se 70%, Cu 29%; stretches Cu–Se"}, {"frequency_cm-1": 215, "symmetry": "A1", "area_percent_of_strongest": 100, "kinetic_energy_and_motion": "Se 91%"}, {"frequency_cm-1": 216, "symmetry": "B1", "area_percent_of_strongest": 28, "kinetic_energy_and_motion": "Se 68%, Cu 32%; stretches Cu–Se"}, {"frequency_cm-1": 217, "symmetry": "B2", "area_percent_of_strongest": 2, "kinetic_energy_and_motion": "Se 82%, Zn 17%"}, {"frequency_cm-1": 222, "symmetry": "A1", "area_percent_of_strongest": 7, "kinetic_energy_and_motion": "Se 60%, Zn 35%"}, {"frequency_cm-1": 224, "symmetry": "B2", "area_percent_of_strongest": 2, "kinetic_energy_and_motion": "Se 68%, Zn 31%"}, {"frequency_cm-1": 378, "symmetry": "B1", "area_percent_of_strongest": "<1", "kinetic_energy_and_motion": "Si 83%, Se 16%; stretches Si–Se"}, {"frequency_cm-1": 384, "symmetry": "A2", "area_percent_of_strongest": "<1", "kinetic_energy_and_motion": "Si 83%, Se 16%; stretches Si–Se"}, {"frequency_cm-1": 386, "symmetry": "A1", "area_percent_of_strongest": "<1", "kinetic_energy_and_motion": "Si 83%, Se 17%; stretches Si–Se"}, {"frequency_cm-1": 400, "symmetry": "A1", "area_percent_of_strongest": "<1", "kinetic_energy_and_motion": "Si 83%, Se 16%; stretches Si–Se"}, {"frequency_cm-1": 404, "symmetry": "B2", "area_percent_of_strongest": "<1", "kinetic_energy_and_motion": "Si 85%, Se 15%; stretches Si–Se"}, {"frequency_cm-1": 413, "symmetry": "B2", "area_percent_of_strongest": "<1", "kinetic_energy_and_motion": "Si 83%, Se 16%; stretches Si–Se"}], "optical_modes_by_where_symmetry_allows_them": {"Raman": "10A2", "Raman and infrared": "13A1 + 9B1 + 13B2"}, "mean_electronic_permittivity": 8.01}, "ground_state": {"method": "r²SCAN", "program": "dft", "energy_above_hull_meV_per_atom": 4, "magnetic_order": "none"}, "notes_on_the_results": {"notes": ["Its lines under 50 cm⁻¹ aren't counted among the strongest, in the shares or in the efficiencies. They lie close to the laser's own line, and their areas go nearly as the inverse square of an unsure frequency. As calculated, and in percent of the strongest line above 50 cm⁻¹, the area is under 1 at 48 cm⁻¹.", "A spectrum might not resolve the strongest and the lines at 215.8 and 216.7 cm⁻¹. As one line, they would have an efficiency of 3744 × 10⁻⁹ per cm and steradian, but only vibrations that symmetry makes equal count as one line here.", "In the vibration at 215 cm⁻¹, with the largest move of an atom taken as 0.1 Å, the first-order changes of length include +0.06 to +0.09 Å for Si–Se (2.29 to 2.31 Å long), −0.06 to −0.01 Å for Cu–Se (2.39 to 2.43 Å long, and changing most at 2.43) and −0.11 to +0.05 Å for Zn–Se (2.44 to 2.49 Å long, and changing most at 2.47).", "For the three strongest lines above 50 cm⁻¹, the sites with at least 15% of the kinetic energy are: Se1 (32%), Se3 (32%) and Se2 (27%) in the A1 line at 215 cm⁻¹; Se3 (52%), Zn (23%) and Se1 (21%) in the A1 line at 209 cm⁻¹; Se3 (49%) and Cu (26%) in the A1 line at 199 cm⁻¹. An element's sites are numbered in the structure's order.", "With a least direct gap of only 0.92 eV in r²SCAN, the Raman strengths are rough, and in our test a gap of 1.2 eV gave ZnO the wrong strongest line. They grow fast as a gap narrows, so any error in the gap shows in them, and a laser of 2.33 eV that is near the real gap, or above it, gives other strengths, by resonance.", "Polar modes are given at their transverse frequencies, with only the Raman area that is scattered within about 15 cm⁻¹ of those. Their longitudinal and oblique waves scatter at other frequencies, up to 426 cm⁻¹, and are left out of the lines, the total and the shares.", "A separate calculation of its harmonic spectrum, by frozen waves, found no imaginary mode at its own wavevectors."]}, "run_times": {"this_property": ["r²SCAN DFPT Γ-point phonons, permittivity and Born charges with their ground state (16 atoms, 72 k-points, further k-points of its own for the field's response): 24 min on 4 vCPUs (Intel Xeon Platinum 8259CL).", "r²SCAN DFPT Raman tensors and χ⁽²⁾ with their ground state (16 atoms, 48 k-points, 252-point k-mesh for the density and further k-points of its own for the field's response): 29 min on 16 vCPUs (AMD EPYC).", "Together these used 9.4 vCPU-hours."]}}